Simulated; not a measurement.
{"subject": "Segregation of Ti to the coincidence interface of Mo(110) with Ru(0001)", "series": ["Guests at the coincidence interface of Mo(110) with Ru(0001), in which the guest changes", "Ti at the interfaces of Mo (bcc), in which the other material or the faces that meet changes"], "method": "Plane-wave PAW r²SCAN, at a cutoff of 450 eV, with no spin–orbit coupling, zero-point energy or entropy. The periodic cell has 154 sites and one guest for every 1.05 nm² of the interface, 9.5 Å from its images. Its size is fixed, and its second interface, whose atoms are held, is 13.3 Å away across the Mo. The learned potential PET-MAD proposed forms at the interface from 33 starts. r²SCAN relaxed 7 of those forms, mostly the likeliest to be lowest. The perfect crystal, in a cell of 128 sites, was searched likewise. The starts had the guest both on sites and in holes, and an atom that it replaces goes to the perfect crystal. A guest beside a vacancy wasn't tried, and a large one may lie lower there. Nor was it tried on the sites of the Ru or inside that, where it may lie lower. Relaxations ran to 0.015 eV/Å, looser than the program's default, on 4 k-points with a Gaussian smearing of 0.25 eV. Each energy is a single point on 24 k-points, at a smearing of 0.15 eV, with a search for lower electronic states, extrapolated to no smearing. In those the program solves a few k-points and interpolates to the rest, which isn't its default, and the search's trials take a coarser mesh. The other cells' meshes are about as dense. The other methods are such single points on r²SCAN's lowest structures, scaled to their own volume of Mo: PBEsol (360 eV, lengths × 0.9932) and RPBE (360 eV, lengths × 1.008). Neighbours are an element's atoms up to 1.25 times as far as its nearest. A segregation energy is a form's energy less that of the guest's lowest form in the perfect crystal, so a negative one means that the interface binds it. Whether the guest would dissolve or precipitate isn't tested.", "known_errors": "In our tests on 6 cases at interfaces, twice the area moved the lowest segregation energy by 0.04 eV on average (8% of the mean size, and at most 0.11 eV), and the change in the work of separation by 0.07 eV on average (8% of the mean size, and at most 0.18 eV). Harder searches on other potentials found a form over 0.05 eV lower, in the bulk or at the interface, in none of 20 random cases, and on the faces in 4 of 20. None of those tests had a compound wire or SiO2. ", "lab_check": "Too few measurements could be compared to pass or fail our segregation energies at interfaces. Against the only one, a loosely measured enthalpy at Al's interface with Al₂O₃, r²SCAN bound the guest too weakly, by 57% of the measured size.", "clean_interface": {"method": "r²SCAN", "surface_cells_of_wire_and_partner": [15, 16], "angle_between_their_shortest_lattice_vectors_deg": 24.7, "wire_strain_percent": 0, "partner_principal_strains_percent": [3.0, 0.9], "wire_thickness_A": 13.3, "partner_thickness_A": 8.6, "wire_atoms_in_a_full_layer": 15, "wire_atoms_added_at_the_interface": 0, "wires_outer_layers": [{"atoms": 15, "spacing_from_the_partners_first_layer_A": 2.27}], "pairs_across_the_interface": {"Mo-Ru": {"shortest_A": 2.43, "within_3.6_A": {"pairs_per_nm2": 51.3, "mean_A": 2.94}}}, "work_of_separation_J_m2": 4.95, "work_of_parting_one_layer_within_the_wire_J_m2": 5.99, "found_by": "learned potentials' searches over translations and the number of the wire's atoms, with the lowest forms relaxed in r²SCAN. The orientation and termination were chosen, and the interface was kept sharp."}, "in_the_perfect_crystal": [{"form": "in place of Mo", "r²SCAN": {"site_without_the_guest": {"neighbours": "14 Mo at a mean 2.91 Å", "Voronoi_volume_A3": 15.6}, "guest_to_neighbours_A": {"Mo": [2.74, 2.74, 2.74, 2.74, 2.74, 2.74, 2.74, 2.74, 3.14, 3.14, 3.14, 3.14, 3.14, 3.14]}, "guest_Voronoi_volume_A3": 15.8, "largest_move_of_the_host_A": 0.01, "guest_Bader_charge_e": 1.2}}], "at_the_interface": [{"form": "in place of Mo, 1.1 Å from the plane", "such_places_per_nm2": 1.9, "r²SCAN": {"site_without_the_guest": {"neighbours": "3 Ru at a mean 2.82 Å and 10 Mo at a mean 2.91 Å", "Voronoi_volume_A3": 15.8}, "guest_to_neighbours_A": {"Ru": [2.55, 2.68, 3.13], "Mo": [2.73, 2.75, 2.77, 2.8, 2.83, 2.86, 3.08, 3.13, 3.17, 3.2]}, "guest_Voronoi_volume_A3": 16.0, "largest_move_of_the_host_A": 0.04, "guest_Bader_charge_e": 1.28, "segregation_energy_eV": -0.11}}, {"form": "in place of Mo, 1.2 Å from the plane", "such_places_per_nm2": 0.95, "r²SCAN": {"site_without_the_guest": {"neighbours": "3 Ru at a mean 2.78 Å and 10 Mo at a mean 2.89 Å", "Voronoi_volume_A3": 15.6}, "guest_to_neighbours_A": {"Ru": [2.47, 2.91, 2.91], "Mo": [2.72, 2.77, 2.78, 2.78, 2.79, 2.79, 3.0, 3.14, 3.14, 3.17]}, "guest_Voronoi_volume_A3": 15.7, "largest_move_of_the_host_A": 0.07, "guest_Bader_charge_e": 1.27, "segregation_energy_eV": -0.1}}, {"form": "in place of Mo, 1.1 Å from the plane", "such_places_per_nm2": 1.9, "r²SCAN": {"site_without_the_guest": {"neighbours": "1 Ru at a mean 2.43 Å and 10 Mo at a mean 2.90 Å", "Voronoi_volume_A3": 15.9}, "guest_to_neighbours_A": {"Ru": [2.39], "Mo": [2.67, 2.72, 2.78, 2.78, 2.81, 2.86, 3.02, 3.11, 3.21, 3.21]}, "guest_Voronoi_volume_A3": 16.1, "largest_move_of_the_host_A": 0.06, "guest_Bader_charge_e": 1.23, "segregation_energy_eV": -0.09}}, {"form": "in place of Mo, 1.1 Å from the plane (the roomiest site)", "such_places_per_nm2": 0.95, "r²SCAN": {"site_without_the_guest": {"neighbours": "1 Ru at a mean 2.43 Å and 10 Mo at a mean 2.90 Å", "Voronoi_volume_A3": 15.9}, "guest_to_neighbours_A": {"Ru": [2.38], "Mo": [2.7, 2.72, 2.72, 2.83, 2.83, 2.83, 2.99, 3.16, 3.16, 3.25]}, "guest_Voronoi_volume_A3": 16.0, "largest_move_of_the_host_A": 0.05, "guest_Bader_charge_e": 1.23, "segregation_energy_eV": -0.09}}, {"form": "in place of Mo, 1.1 Å from the plane", "such_places_per_nm2": 1.9, "r²SCAN": {"site_without_the_guest": {"neighbours": "3 Ru at a mean 2.77 Å and 10 Mo at a mean 2.90 Å", "Voronoi_volume_A3": 15.5}, "guest_to_neighbours_A": {"Ru": [2.53, 2.74, 2.93], "Mo": [2.74, 2.75, 2.75, 2.78, 2.79, 2.8, 3.05, 3.16, 3.18, 3.18]}, "guest_Voronoi_volume_A3": 15.7, "largest_move_of_the_host_A": 0.05, "guest_Bader_charge_e": 1.27, "segregation_energy_eV": -0.06}}, {"form": "in place of Mo, 1.1 Å from the plane", "such_places_per_nm2": 1.9, "r²SCAN": {"site_without_the_guest": {"neighbours": "2 Ru at a mean 2.72 Å and 10 Mo at a mean 2.90 Å", "Voronoi_volume_A3": 15.7}, "guest_to_neighbours_A": {"Ru": [2.42, 2.94], "Mo": [2.7, 2.73, 2.79, 2.79, 2.8, 2.81, 3.06, 3.15, 3.2, 3.22]}, "guest_Voronoi_volume_A3": 15.9, "largest_move_of_the_host_A": 0.06, "guest_Bader_charge_e": 1.25, "segregation_energy_eV": -0.05}}, {"form": "in place of Mo, 1.1 Å from the plane (the tightest site)", "such_places_per_nm2": 1.9, "r²SCAN": {"site_without_the_guest": {"neighbours": "3 Ru at a mean 2.77 Å and 10 Mo at a mean 2.89 Å", "Voronoi_volume_A3": 15.3}, "guest_to_neighbours_A": {"Ru": [2.57, 2.79, 2.84], "Mo": [2.69, 2.71, 2.73, 2.75, 2.76, 2.79, 3.13, 3.18, 3.19, 3.2]}, "guest_Voronoi_volume_A3": 15.6, "largest_move_of_the_host_A": 0.04, "guest_Bader_charge_e": 1.25, "segregation_energy_eV": 0.01}}], "lowest_form": {"segregation_energy_eV": {"r²SCAN": -0.11, "PBEsol": -0.04, "RPBE": -0.07}, "agreement": "In r²SCAN and RPBE the interface binds the guest. In PBEsol the value is within 0.05 eV of zero. They span 0.07 eV, or 64% of the largest."}, "cohesion": {"method": "The cell is parted between its two materials by 13 Å of vacuum, with a dipole correction, and relaxed. The change in the work of separation is the guest's energy on the faces less that in its lowest form at the interface (Rice and Wang's measure), so a positive one strengthens it and a negative one embrittles it. This is ideal brittle parting, with no plasticity, and it matters only as far as the guest gathers there. r²SCAN relaxed 4 of the potential's forms on the faces. The two materials stay joined at the cell's second interface.", "lab_check": "This sort missed its lab check, of the sign of a guest's effect on adhesion. With the guest in the lowest form that counted on either face, r²SCAN (in some cases r²SCAN+rVV10) had the right sign in 12 of 13 cases where it lowers a measured adhesion, and in 6 of 11 where it raises one (3 of 11 before we found values on oxides' faces unsound, and stopped counting them). With the guest kept on the wire's face those were 9 of 13 and 9 of 11. Most of the measurements are loose, and a bare face can be far more reactive than a real one.", "with_the_guest_on_the_face_of_the_wire": {"form": "in place of Mo, in the outermost plane of the face of Mo", "r²SCAN": {"site_without_the_guest": {"neighbours": "10 Mo at a mean 2.87 Å"}, "guest_to_neighbours_A": {"Mo": [2.74, 2.74, 2.77, 2.77, 2.77, 2.77, 3.13, 3.13, 3.13, 3.13]}, "largest_move_of_the_host_A": 0.04, "guest_Bader_charge_e": 1.06, "change_in_work_function_eV": -0.02, "segregation_energy_eV": -0.08}, "change_in_work_of_separation_eV_per_guest": {"r²SCAN": 0.03, "PBEsol": -0.05, "RPBE": 0.0}, "at_this_coverage": {"r²SCAN": {"J_m2": 0.0, "percent_of_the_clean_work": 0.1}}, "agreement": "In r²SCAN, PBEsol and RPBE the value is within 0.05 eV of zero."}, "with_the_guest_on_the_face_of_the_other_material": {"form": "added, 1.7 Å beyond the outermost plane of the face of Ru", "r²SCAN": {"guest_to_neighbours_A": {"Ru": [2.36, 2.36, 2.38]}, "largest_move_of_the_host_A": 0.12, "guest_Bader_charge_e": 1.11, "change_in_work_function_eV": -0.71, "segregation_energy_eV": 0.06}, "change_in_work_of_separation_eV_per_guest": {"r²SCAN": 0.17, "PBEsol": 0.16, "RPBE": 0.24}, "at_this_coverage": {"r²SCAN": {"J_m2": 0.03, "percent_of_the_clean_work": 0.5}}, "agreement": "The methods agree on the sign. In r²SCAN, PBEsol and RPBE it raises the work of this parting, which isn't the easiest. They span 0.08 eV, or 33% of the largest."}}, "structure": {"about": "The lowest form at the interface, relaxed in r²SCAN, in Å, from the guest outwards. The interface is normal to z.", "cell": [[-5.457, -7.718, 0.0], [11.824, -2.573, 0.0], [-0.055, -0.078, 21.991]], "atoms": "Ti 0.00 0.00 0.00; Ru 0.18 1.31 2.18; Ru -0.13 -1.51 2.21; Mo 0.91 -2.57 -0.05; Mo -0.92 2.59 -0.10; Mo -0.91 -1.26 -2.29; Mo 0.91 1.31 -2.30; Mo 2.82 0.11 -0.09; Mo -2.86 0.00 -0.09; Mo -1.76 -2.52 -0.07; Mo 1.76 2.59 -0.08; Ru -2.19 0.12 2.23; Mo 1.81 -1.25 -2.29; Mo -1.82 1.30 -2.30; Ru 2.33 -0.52 2.19; Ru -2.10 2.83 2.22; Ru 2.76 2.32 2.21; Ru -2.65 -2.66 2.22; Ru 0.81 -0.21 4.31; Mo 3.61 -2.56 -0.06; Ru 2.24 -3.17 2.20; Mo 0.01 -3.83 -2.31; Ru 0.31 3.95 2.09; Mo -3.63 2.63 -0.08; Mo -3.65 -1.27 -2.32; Mo 0.00 3.87 -2.32; Mo 3.64 1.31 -2.32; Mo 0.00 0.02 -4.53; Ru -0.25 -4.18 2.11; Ru -1.40 1.44 4.32; Ru -1.68 -1.35 4.32; Ru 1.12 2.55 4.30; Mo -4.52 -2.53 -0.08; Mo 4.53 2.57 -0.11; Mo -2.73 -3.83 -2.31; Mo 2.73 -3.84 -2.30; Mo 4.55 -1.27 -2.30; Ru 0.64 -2.92 4.33; Mo 0.91 -2.55 -4.52; Mo -4.56 1.31 -2.31; Mo 2.73 0.02 -4.52; Mo -2.74 3.88 -2.32; Mo -2.73 0.02 -4.53; Mo -0.92 2.59 -4.53; Ru -4.60 1.63 2.09; Ru 4.87 0.83 2.21; Ru -4.85 -1.02 2.22; Mo 5.48 -0.02 -0.08; Mo -5.49 0.00 -0.10; Ru 3.32 0.86 4.29; Mo -1.82 -2.55 -4.52; Mo 1.82 2.59 -4.53; Ru 4.77 -1.95 2.17; Ru 3.14 -1.85 4.31; Ru -3.89 0.27 4.30; Ru -1.21 4.16 4.31; Ru -1.86 -4.06 4.29; Mo 3.63 -2.55 -4.53; Mo -3.64 2.59 -4.53; Ru -3.70 2.96 4.35; Ru 0.22 1.25 6.36; Ru -4.19 -2.48 4.35; Ru -0.10 -1.50 6.40; Ru -2.31 0.14 6.40; Ru 2.40 -0.43 6.37; Mo -6.37 -1.28 -2.31; Mo 6.37 1.31 -2.31; Mo -4.55 -2.55 -4.53; Mo 4.54 2.60 -4.53; Ru 2.89 -4.59 4.32; Mo -0.91 -1.26 -6.75; Mo 0.91 1.30 -6.75; Mo 5.45 0.02 -4.53; Mo -5.46 0.02 -4.54; Mo 1.82 -1.26 -6.76; Ru 5.64 -0.65 4.30; Mo -1.83 1.30 -6.76; Ru 2.69 2.35 6.39; Ru -2.12 2.87 6.40; Ru -2.58 -2.65 6.41; Ru 2.22 -3.14 6.40; Ru 0.37 3.95 6.38; Ru 5.85 2.06 4.29; Ru -0.26 -4.19 6.36; Mo -7.25 -2.66 -0.09; Mo 7.28 2.67 -0.07; Ru -6.39 -0.81 4.32; Mo 0.00 -3.83 -6.75; Mo -3.64 -1.27 -6.75; Mo 3.63 1.31 -6.76; Mo -0.01 3.87 -6.76; Ru 7.43 1.78 2.22; Ru -7.38 -2.01 2.25; Ru -4.62 1.69 6.38; Ru -4.81 -1.03 6.40; Ru 4.92 0.77 6.39; Ru 4.71 -1.92 6.36; Mo 2.73 -3.84 -6.76; Mo 4.54 -1.27 -6.76; Mo -4.56 1.30 -6.76; Mo 2.72 3.88 -6.76; Mo -2.74 3.88 -6.76; Ru 0.84 -0.23 8.50; Ru -1.30 1.48 8.46; Ru -1.78 -1.31 8.49; Mo -7.28 -2.55 -4.53; Mo 7.27 2.60 -4.53; Mo -0.01 0.03 -8.98; Ru 1.17 2.55 8.55; Ru 3.29 0.83 8.45; Ru 0.68 -2.87 8.62; Ru 3.11 -1.83 8.50; Ru -3.85 0.23 8.50; Mo 0.91 -2.55 -8.97; Mo 6.36 1.31 -6.76; Mo -6.38 -1.27 -6.76; Mo -2.74 0.01 -8.98; Mo 2.73 0.03 -8.99; Mo -0.92 2.58 -8.99; Mo -1.82 -2.55 -8.97; Mo 1.81 2.59 -8.99; Ru -1.25 4.18 8.50; Ru -1.82 -4.07 8.49; Ru -3.72 2.96 8.59; Ru -4.18 -2.50 8.59; Ru -7.31 -2.10 6.40; Ru 7.42 1.85 6.41; Mo 3.64 -2.55 -8.99; Mo -3.65 2.58 -8.98; Ru 2.97 -4.66 8.49; Ru 5.62 -0.60 8.55; Mo 4.55 2.60 -8.96; Mo -4.56 -2.56 -8.98; Ru 5.84 2.09 8.49; Mo 5.45 0.02 -8.99; Mo -5.47 0.01 -8.99; Ru -6.38 -0.71 8.46; Mo 0.82 1.22 10.76; Mo -0.89 -1.34 10.79; Mo -1.96 1.17 10.77; Mo 1.78 -1.31 10.79; Mo -0.04 3.79 10.77; Mo 3.64 1.32 10.79; Mo -0.09 -3.95 10.79; Mo -3.68 -1.33 10.80; Mo 4.48 -1.37 10.76; Mo 2.64 3.81 10.79; Mo 2.64 -3.83 10.79; Mo -4.63 1.24 10.77; Mo -2.78 3.82 10.80; Mo 7.27 2.60 -8.97; Mo -7.28 -2.56 -8.97; Mo 6.32 1.21 10.79; Mo -6.46 -1.44 10.77"}, "run_times": ["relaxations with the learned potential PET-MAD, which propose the guest's sites, 3 runs (128 to 154 atoms): 99 to 156 s each on 16 vCPUs (AMD EPYC).", "r²SCAN relaxation, 13 runs (128 to 154 atoms): 177 to 1,127 s each on 8 vCPUs (AMD EPYC, Intel Xeon).", "r²SCAN single point, with a search for lower electronic states, in the DFT code, 9 runs (128 to 154 atoms): 340 to 6,515 s each on 16 vCPUs (AMD EPYC, Intel Xeon).", "r²SCAN single point, with a search for lower electronic states, in the DFT code, 2 runs (128 to 154 atoms): 35 to 91 s each on one H200.", "PBEsol stresses of the perfect crystal, for its lattice, in the DFT code (1 atoms): 5 s on 16 vCPUs (AMD EPYC).", "PBEsol single point, with a search for lower electronic states, in the DFT code, 2 runs (128 to 154 atoms): 315 to 605 s each on 16 vCPUs (Intel Xeon).", "PBEsol single point, with a search for lower electronic states, in the DFT code (128 atoms): 25 s on one H200.", "RPBE stresses of the perfect crystal, for its lattice, in the DFT code (1 atoms): 4 s on 16 vCPUs (AMD EPYC).", "RPBE single point, with a search for lower electronic states, in the DFT code, 2 runs (128 to 154 atoms): 239 to 1,498 s each on 16 vCPUs (Intel Xeon).", "RPBE single point, with a search for lower electronic states, in the DFT code (128 atoms): 15 s on one H200.", "PBEsol single point, with a search for lower electronic states, in the DFT code, 4 runs (154 to 155 atoms): 35 to 42 s each on one H100.", "RPBE single point, with a search for lower electronic states, in the DFT code, 4 runs (154 to 155 atoms): 33 to 42 s each on one H100.", "r²SCAN relaxation (154 atoms): 15 s on one H200.", "r²SCAN relaxation, 4 runs (154 to 155 atoms): 17 to 31 s each on one H100.", "r²SCAN relaxation (154 atoms): 454 s on 16 vCPUs (AMD EPYC).", "r²SCAN single point, with a search for lower electronic states, in the DFT code, 3 runs (154 to 155 atoms): 106 to 126 s each on one H100."]}